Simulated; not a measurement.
{"formula": "V5Ge3", "space_group": "I4/mcm", "property": "relaxed structure and formation energy", "method": {"name": "r²SCAN", "program": "dft", "known_error": "On magnetic metals in our tests, it missed measured formation enthalpies by 0.08 eV per atom and volumes by 2% on average."}, "notes": ["A learned potential took the relaxation's first steps, and DFT finished it. No distortion of lower symmetry was looked for, except any that an order of spins or orbitals brings, so the crystal may be unstable against one.", "The hull is built from a list of measured and predicted phases of these elements, in the same method. Most of those were relaxed by a learned potential and then loosely by DFT, which in a few left the potential's cell as it was.", "In our tests the cohesive energies of 22 transition metals missed by 0.4 eV per atom on average, and a compound carries its elements' errors in proportion.", "The states at the Fermi level are averaged over about 0.1 eV.", "A label such as V1 counts that element's sites, in the structure's order.", "The formation energy is relative to bcc V and diamond Ge.", "r²SCAN can give a metal moments that are too large, or that the real one lacks, and can choose the wrong order."], "caution": "Some of these results are doubtful; see the notes after them.", "structure": {"cell": {"a": 9.584, "c": 4.823}, "sites": [["V", "4b", 0, 0.5, 0.25], ["V", "16k", 0.0762, 0.228, 0], ["Ge", "4a", 0, 0, 0.25], ["Ge", "8h", 0.165, 0.665, 0]], "relaxed_in": "r²SCAN", "before_relaxation": {"source": "a calculated one from the Materials Project", "space_group": "I4/mcm", "cell": {"a": 9.576, "c": 4.853}, "sites": [["V", "4b", 0, 0.5, 0.25], ["V", "16k", 0.0749, 0.2286, 0], ["Ge", "4a", 0, 0, 0.25], ["Ge", "8h", 0.1664, 0.6664, 0]]}}, "values": {"formation_energy_eV_per_atom": -0.422, "energy_above_hull_meV_per_atom": 0, "cohesive_energy_eV_per_atom": 4.8, "band_gap_eV": 0.0, "states_at_fermi_level_per_eV_per_atom": 0.34, "unenhanced_sommerfeld_coefficient_mJ_per_K2_per_mol_of_atoms": 0.8, "density_g_per_cm3": 7.09, "volume_Å3_per_atom": 13.84, "magnetic_order": "antiferromagnetic", "kind_of_order_is_decided_in_this_method": true, "net_moment_μB_per_formula_unit": 0.0, "dimensions_of_bonding": 3, "is_polar": false, "nearest_neighbours_Å": {"Ge–Ge": 2.41, "V–V": 2.41, "V–Ge": 2.53}, "neighbours": {"V1": "10 V (2 at 2.41 and 8 at 2.96 Å) and 4 Ge at 2.54 Å", "V2": "6 Ge at 2.53 to 2.76 Å and 9 V at 2.65 to 3.26 Å", "Ge1": "2 Ge at 2.41 Å and 8 V at 2.60 Å", "Ge2": "10 V at 2.53 to 2.76 Å"}, "lowest_mixture_of_other_formulas": [{"formula": "V10Ge7", "space_group": "P-31m", "share_of_atoms": 0.773, "formation_energy_eV_per_atom": -0.37, "structure_is_by_analogy": true}, {"formula": "V3Ge", "space_group": "Pm-3n", "share_of_atoms": 0.227, "formation_energy_eV_per_atom": -0.384, "structure_is_from": "the Materials Project"}], "energy_above_that_mixture_meV_per_atom": -49}, "measured": ["Measured: band gap 0 eV (metallic, no gap).", "Measured: formation enthalpy -331.8 kJ/mol (tetragonal, 298 K).", "Measured on V5Ge3 (P63/mcm): volume 14.23 Å³/atom (diffraction)."], "notes_on_the_results": {"notes": ["By an estimate, a mixture with V₁₁Ge₈ (from the Materials Project, space group Pnma), which is not calculated here, lies about 13 meV per atom below the lowest calculated mixture of competing phases. Such an estimate is often off by about 5 meV per atom. The estimate rests on a stored DFT result in the DFT code's r²SCAN.", "Learned potentials relaxed some other structures of this formula and put them higher, and DFT didn't calculate them, so one may still be lower. The nearest is in space group P6_3/mcm, and is estimated to lie about 40 meV per atom higher.", "The relaxed crystal is itself among the listed phases, one from the Materials Project, and the Materials Project or the COD lists a sample in its space group."]}, "run_times": {"relaxation_and_ground_state": ["r²SCAN single point, 5 runs (16 atoms): from 9 s (192 k-points, light settings) to 68 s (192 k-points, spin-polarised, light settings) on 4 vCPUs, summing to 4.1 min.", "r²SCAN single point, 6 runs (spin-polarised): from 49 s (16 atoms, 384 k-points) to 2.7 min (16 atoms, 192 k-points, light settings) on 16 vCPUs, summing to 8.7 min.", "r²SCAN relaxation, 2 runs (16 atoms, 160 k-points): 25 s (5 steps) and 3.6 min (spin-polarised, 4 steps) on 16 vCPUs.", "r²SCAN single point with band energies (16 atoms, 384 k-points, bands at 166 k-points, spin-polarised): 1.8 min on 16 vCPUs (Intel Xeon).", "Together these used 4.1 vCPU-hours."]}}